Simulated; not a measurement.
{"formula": "CeAl3", "space_group": "P6_3/mmc", "property": "orbital make-up of the electronic states", "method": {"name": "r²SCAN, with Löwdin's projections of the states", "program": "our DFT code", "known_error": "In our tests on 61 crystals, our DFT code and VASP agreed within 0.05 eV on a centre and 1 point on a share nine times in ten, but another choice of orbitals often changes a share by 10 to 60% of itself, and typically moves a centre by 0.1 eV, or by 0.3 for an early metal's d and 0.7 for a metal's p."}, "notes": ["Our DFT code projects the states on free atoms' orbitals, made orthogonal by Löwdin's method, and our own script averages over energy, so counts and shares are approximate.", "A shell's centre is the mean energy of the middle 80% of its filled states, over all its element's atoms, and its marks are the means around their 10% and 90% points. Its count includes its share of the bonds, so a formally empty shell has one too.", "Energies are from the Fermi level, and states are counted down to −12 eV, or −17 for Ce 5d and Al 3p. A shell may have gaps between its marks, so its centre is a mean and needn't be a level. Weight in a distant band can pull a mark far out, and the centre too.", "Densities of states are of both spins, and are converged to about 5%, except beside narrow peaks and in dips. Those at the Fermi level are averaged over about 0.1 eV, so beside a steep edge they take in its tail.", "The rest of the states lies in shells that aren't named, such as most elements' outer s, or in no orbital, as between the atoms. Most metals' empty p shells aren't projected on, so their neighbours' counts and shares take in part of that weight.", "The d shell of Ce is wide enough to take in part of the neighbours' states, so its weight in the filled states and at the Fermi level can be too high.", "These states are calculated without spin–orbit coupling, which would split Ce 4f.", "The remaining notes are on the crystal's structure and ground state.", "r²SCAN leaves the 4f electron of trivalent Ce at the Fermi level, which can make an insulator a metal. A partly filled 4f shell has several states in r²SCAN, and a calculation can end in one that is up to 0.1 eV per atom above the lowest.", "r²SCAN can give a metal moments that are too large, or that the real one lacks, and can choose the wrong order."], "caution": "The crystal's structure or ground state is in some doubt; see the notes after the results.", "structure": {"cell": {"a": 6.541, "c": 4.581}, "sites": [["Ce", "2c", "1/3", "2/3", 0.25], ["Al", "6h", 0.8598, 0.7196, 0.25]], "relaxed_in": "r²SCAN", "starting_structure": "a calculated one from the Materials Project"}, "values": {"filled_shells": {"Ce 5d": {"electrons_per_atom": 2.6, "centre_eV": -1.91, "lower_mark_eV": -4.8, "upper_mark_eV": -0.5}, "Ce 4f": {"electrons_per_atom": 1.1, "centre_eV": -0.25, "lower_mark_eV": -1.2, "upper_mark_eV": -0.1}, "Al 3p": {"electrons_per_atom": 2.0, "centre_eV": -2.75, "lower_mark_eV": -6.9, "upper_mark_eV": -0.6}}, "states_at_the_fermi_level_per_eV_per_atom": 0.8, "mean_states_per_eV_per_atom_in_ranges_from_the_fermi_level": {"−1.5 to 0 eV": 0.77, "−0.3 to 0 eV": 0.96, "0 to 0.3 eV": 0.4, "0 to 1.5 eV": 1.51}, "shares_at_the_fermi_level_percent": {"Ce 4f": 56, "Al 3p": 22, "Ce 5d": 18, "the rest": 4}, "states_at_the_fermi_level_per_eV_per_atom_of_its_element": {"Ce 5d": 0.56, "Ce 4f": 1.78, "Al 3p": 0.24}}, "ground_state": {"method": "r²SCAN", "program": "our DFT code", "energy_above_hull_meV_per_atom": 0, "magnetic_order": "antiferromagnetic", "kind_of_order_is_decided_in_this_method": false}, "notes_on_the_results": {"notes": ["Within 1.5 eV of the Fermi level the density of states, per eV and atom and averaged over about 0.1 eV, is highest (4.17) at the upper end of that range. Within 1.5 eV of the Fermi level it is lowest (0.32) at +0.25 eV.", "The remaining notes are on the crystal's structure and ground state.", "Learned potentials relaxed some other structures of this formula and put them higher, and DFT didn't calculate them, so one may still be lower.", "The magnetic order is undecided, since the lowest states are too close to rank with confidence.", "A distortion to a lower symmetry strains the crystal by up to 0.4% and shifts atoms by up to 0.02 Å, which is averaged out in the structure that is given."]}, "run_times": {"this_property": ["Our DFT code, r²SCAN single point with density of states (16 atoms, 192 k-points, 840-point k-mesh for the density of states, spin-polarised): 3.5 min on 16 vCPUs (AMD EPYC)."]}}